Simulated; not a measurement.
{"material": "amorphous SiO₂/largely crystalline HfO₂ with an oxide layer of 50% Ra and 50% Zr", "family": "dipole layers between amorphous silica and largely crystalline hafnia", "design": {"dopant": "Zr", "codopant": "Ra", "share": 50}, "added_cations_1e14_per_cm2": {"Ra": 3.63, "Zr": 3.63}, "method": "Learned potentials made this structure. NEP89 quenched the two films, and PET-MAD relaxed them, and then, with every mass set to 25 u, melted the middle of the stack at 5000 K, held it at 3200 K for 4.5 ps, cooled it to 1400 K in 9 ps and then to 100 K, and relaxed it. r²SCAN at 500 eV (PAW, Γ point, dipole correction) then relaxed it for up to 12 steps, towards 0.12 eV/Å. Atoms tagged 0 stayed where the potentials put them, and those tagged 2 moved as one body. The undoped stacks' and crystalline oxides' values were calculated beforehand in the DFT code, with the same PAW files. A threshold shift is the vacuum step of a blank, which is the same stack with a layer of HfO₂, less this stack's.", "check_against_measurements": "This method missed its check: for six elements, differences between mean shifts were 0.32 V off, where 0.25 was allowed and predicting no change gives 0.44. That supports a large change's direction, and not its size. The other quantities are unchecked. No measured shift was compared for Ra. No measured shift was compared for Zr.", "limits": "There is no silicon channel, gate metal or fixed charge, and the layer was put at the interface by hand. The potentials have no explicit long-range electrostatics. PET-MAD's energies favour large dipoles more than r²SCAN's do, so it probably exaggerates differences between layers. The slab's free faces can set its gap. The melt's height is fixed by an assumed volume for each oxide, which the added thickness mostly repeats.", "note": "This is one small glass. Its step scatters from glass to glass by 0.6 to 1.2 V, depending on the layer, so only the mean of many is a prediction. A state's shares are as the DFT code divides it among the atoms, and another division would give other shares.", "zero_of_the_shifts": "The blank only adds HfO₂ to HfO₂, which should shift nothing, yet its vacuum step lies 0.26 ± 0.05 V from that of the stack with no layer, for an unknown cause. So the zero of these shifts is unsure by about that much, and those from the blank were mostly more negative than the measured ones.", "threshold_shift_of_all_cells_V": {"mean": -0.737, "standard_error": 0.071, "cells": 128, "mean_from_the_stack_with_no_layer": -0.472}, "r2SCAN": {"vacuum_step_hafnia_less_silica_eV": -1.857, "slab_gap_eV": 3.37, "highest_filled_state_shares": {"Si": 0.01, "O": 0.95, "Hf": 0.01, "Ra": 0.01, "Zr": 0.02}, "lowest_empty_state_shares": {"Si": 0.0, "O": 0.38, "Hf": 0.61, "Ra": 0.0, "Zr": 0.0}, "threshold_shift_V": -0.06, "largest_force_left_eV_per_angstrom": 0.285, "dopants": {"Ra": {"effective_coordination_number": 6.39, "oxygen_bond_angstrom": 2.817, "share_of_its_oxygens_on_Si": 0.25, "share_of_its_oxygens_on_Hf": 0.83}, "Zr": {"effective_coordination_number": 4.6, "oxygen_bond_angstrom": 2.039, "share_of_its_oxygens_on_Si": 0.56, "share_of_its_oxygens_on_Hf": 0.38}}, "Si_O_Si_bridges": 41, "oxygens_on_one_Si": 14, "O_O_bonds": 0}, "structure_from_the_learned_potentials": {"cell_angstrom": [10.5, 10.5, 29.0], "elements": "Si Si O O Si O Si O O O O O Si O O O Si O O O O Si O O Si O O O O O Si O O O O O O Si O O Si O O O Si O O O O O O Si O Si O O O Si O Si Si O Si Si Si Si Si O Si O Si O O O O Hf O Hf O O Hf O O Hf Hf Hf O Hf Hf O Hf O O O O O O O O Hf Hf O O O Hf Hf O Hf O O O O O Hf O O Hf Hf O O O Hf O O O O O Hf O O O Hf Hf O O O O Hf Hf Hf O O O O O Ra O Ra Zr O O O O O Ra Ra O O Zr O Zr Zr O O", "tags": "11101100101010010100111100111001100011101110011100100000011110100000011022212222111112112111122221212221221222112112221111211121112221221121212111111111111111111111", "positions_angstrom": [[3.048, 4.6, 15.226], [9.567, 3.246, 11.208], [3.846, 5.954, 15.421], [8.092, 8.083, 7.471], [0.125, 2.415, 8.707], [6.84, 0.196, 11.918], [3.524, 4.917, 7.496], [3.116, 3.634, 6.552], [0.802, 9.458, 10.903], [4.098, 6.416, 5.005], [4.393, 4.978, 11.739], [0.769, 2.7, 5.575], [10.083, 8.337, 11.054], [2.774, 8.664, 5.975], [2.64, 6.227, 7.137], [7.464, 1.559, 9.577], [5.498, 5.743, 5.637], [0.19, 3.32, 10.039], [1.29, 6.825, 5.049], [4.812, 10.078, 5.569], [4.911, 9.794, 10.114], [4.56, 5.46, 10.198], [10.256, 4.021, 12.491], [6.173, 8.187, 11.617], [6.309, 0.128, 5.763], [5.06, 5.32, 7.143], [3.648, 3.724, 13.97], [4.417, 7.074, 10.03], [3.547, 4.734, 9.123], [6.863, 2.955, 7.206], [2.055, 2.389, 6.532], [5.008, 1.69, 8.904], [7.373, 8.779, 13.779], [10.346, 6.828, 7.39], [1.585, 2.335, 8.09], [8.13, 5.674, 8.484], [9.656, 7.722, 9.624], [7.302, 1.566, 11.215], [6.192, 2.605, 11.799], [6.619, 6.899, 5.581], [1.065, 0.526, 10.508], [10.488, 0.902, 9.337], [8.062, 6.247, 11.301], [3.594, 10.123, 8.004], [2.75, 7.057, 5.744], [8.321, 3.938, 10.468], [6.077, 5.034, 9.839], [3.155, 1.46, 13.173], [6.418, 1.572, 5.004], [9.166, 7.465, 5.149], [8.822, 1.901, 11.725], [3.431, 10.082, 6.397], [10.021, 4.987, 5.638], [7.791, 7.989, 5.863], [2.642, 0.963, 6.034], [6.151, 4.342, 5.029], [6.517, 0.387, 7.348], [4.717, 8.395, 10.925], [1.474, 4.589, 14.714], [4.068, 0.406, 9.308], [7.568, 8.84, 15.366], [9.66, 3.036, 7.559], [7.635, 5.323, 10.034], [9.029, 7.041, 8.31], [10.364, 6.546, 5.779], [6.956, 3.012, 5.573], [6.589, 1.735, 8.233], [8.534, 3.008, 5.176], [9.867, 3.431, 5.984], [2.68, 0.669, 10.179], [7.292, 9.179, 12.213], [7.341, 9.453, 5.31], [5.794, 7.34, 23.99], [8.187, 9.089, 21.983], [2.987, 0.339, 23.938], [7.077, 0.083, 17.889], [5.465, 2.09, 22.179], [9.604, 0.336, 22.468], [5.794, 0.34, 23.991], [2.937, 9.091, 21.981], [10.238, 0.294, 15.044], [9.552, 3.884, 20.336], [8.845, 1.16, 17.978], [2.338, 1.818, 19.914], [10.475, 10.007, 18.436], [6.938, 9.089, 23.568], [9.219, 7.226, 20.37], [5.566, 2.176, 19.717], [4.352, 7.34, 22.464], [4.192, 0.623, 20.271], [3.791, 9.134, 19.432], [0.71, 0.185, 16.774], [0.91, 2.084, 14.896], [5.465, 5.589, 22.178], [2.936, 2.091, 21.981], [0.545, 0.336, 23.994], [2.936, 5.593, 21.981], [3.857, 3.241, 19.881], [8.235, 3.841, 23.942], [8.112, 5.393, 19.871], [1.69, 5.587, 23.568], [5.794, 3.841, 23.992], [0.215, 9.088, 22.181], [3.511, 8.587, 11.956], [6.939, 5.589, 23.569], [1.69, 2.087, 23.568], [6.044, 2.97, 14.903], [6.939, 2.089, 23.569], [0.544, 3.838, 23.996], [2.985, 3.84, 23.937], [3.968, 7.434, 20.343], [0.218, 8.091, 17.845], [8.186, 2.091, 21.984], [7.484, 8.5, 20.122], [3.401, 9.599, 14.554], [2.986, 7.34, 23.94], [9.602, 7.337, 22.469], [4.353, 3.841, 22.464], [2.897, 3.72, 16.595], [8.785, 9.103, 11.626], [7.03, 3.573, 19.688], [0.739, 3.619, 16.668], [0.214, 5.588, 22.182], [3.364, 8.284, 17.762], [8.456, 9.152, 18.549], [1.195, 2.741, 18.578], [0.214, 2.088, 22.184], [9.393, 6.903, 16.754], [0.494, 5.504, 17.176], [5.707, 1.594, 17.865], [0.546, 7.337, 23.993], [1.691, 9.086, 23.568], [9.602, 3.837, 22.469], [9.886, 0.49, 20.321], [8.235, 7.34, 23.943], [8.236, 0.338, 23.941], [6.644, 6.76, 19.951], [8.738, 2.05, 19.793], [4.354, 0.341, 22.466], [8.008, 3.039, 14.847], [5.464, 9.09, 22.178], [1.914, 10.4, 19.309], [8.186, 5.592, 21.984], [8.365, 5.756, 17.974], [5.843, 9.214, 18.931], [4.075, 1.214, 15.805], [9.14, 9.144, 15.756], [1.551, 6.173, 19.583], [2.558, 10.06, 12.903], [0.034, 7.19, 12.102], [9.279, 3.496, 16.246], [7.367, 7.425, 16.134], [7.593, 4.522, 13.473], [8.6, 1.247, 14.467], [5.387, 6.399, 17.507], [1.957, 7.788, 15.501], [6.601, 9.966, 16.046], [7.104, 0.797, 19.969], [5.579, 3.94, 13.039], [9.596, 6.427, 14.799], [1.718, 2.826, 13.273], [9.279, 5.856, 12.941], [0.949, 1.428, 11.866], [0.767, 9.724, 13.804]]}, "structure_after_r2SCAN": {"cell_angstrom": [10.5, 10.5, 29.0], "elements": "Si Si O O Si O Si O O O O O Si O O O Si O O O O Si O O Si O O O O O Si O O O O O O Si O O Si O O O Si O O O O O O Si O Si O O O Si O Si Si O Si Si Si Si Si O Si O Si O O O O Hf O Hf O O Hf O O Hf Hf Hf O Hf Hf O Hf O O O O O O O O Hf Hf O O O Hf Hf O Hf O O O O O Hf O O Hf Hf O O O Hf O O O O O Hf O O O Hf Hf O O O O Hf Hf Hf O O O O O Ra O Ra Zr O O O O O Ra Ra O O Zr O Zr Zr O O", "tags": "11101100101010010100111100111001100011101110011100100000011110100000011022212222111112112111122221212221221222112112221111211121112221221121212111111111111111111111", "positions_angstrom": [[3.087, 4.139, 15.048], [9.603, 3.105, 11.239], [3.983, 5.451, 15.062], [8.092, 8.083, 7.471], [0.121, 2.425, 8.692], [6.718, 0.199, 12.032], [3.524, 4.917, 7.496], [3.116, 3.634, 6.552], [0.71, 9.508, 10.958], [4.098, 6.416, 5.005], [4.392, 5.106, 11.703], [0.769, 2.7, 5.575], [9.987, 8.355, 11.043], [2.774, 8.664, 5.975], [2.64, 6.227, 7.137], [7.41, 1.543, 9.631], [5.498, 5.743, 5.637], [0.16, 3.353, 10.0], [1.29, 6.825, 5.049], [4.812, 10.078, 5.569], [4.829, 9.836, 10.144], [4.619, 5.45, 10.134], [10.174, 3.889, 12.578], [6.064, 8.214, 11.636], [6.309, 0.128, 5.763], [5.06, 5.32, 7.143], [3.634, 3.22, 13.777], [4.625, 7.053, 9.806], [3.55, 4.72, 9.114], [6.863, 2.955, 7.206], [2.055, 2.389, 6.532], [4.983, 1.696, 8.883], [7.392, 8.6, 13.739], [10.346, 6.828, 7.39], [1.585, 2.335, 8.09], [8.13, 5.674, 8.484], [9.663, 7.792, 9.577], [7.108, 1.569, 11.255], [5.974, 2.619, 11.726], [6.619, 6.899, 5.581], [0.978, 0.544, 10.459], [10.418, 0.896, 9.257], [8.005, 6.313, 11.191], [3.594, 10.123, 8.004], [2.75, 7.057, 5.744], [8.394, 3.93, 10.518], [6.102, 4.873, 9.82], [2.785, 0.938, 12.965], [6.418, 1.572, 5.004], [9.166, 7.465, 5.149], [8.559, 1.995, 11.942], [3.431, 10.082, 6.397], [10.021, 4.987, 5.638], [7.791, 7.989, 5.863], [2.642, 0.963, 6.034], [6.151, 4.342, 5.029], [6.517, 0.387, 7.348], [4.682, 8.344, 10.795], [1.509, 4.254, 14.59], [4.005, 0.442, 9.31], [7.48, 8.48, 15.346], [9.66, 3.036, 7.559], [7.646, 5.266, 10.018], [9.029, 7.041, 8.31], [10.364, 6.546, 5.779], [6.956, 3.012, 5.573], [6.589, 1.735, 8.233], [8.534, 3.008, 5.176], [9.867, 3.431, 5.984], [2.567, 0.729, 10.104], [7.218, 9.16, 12.226], [7.341, 9.453, 5.31], [5.268, 6.804, 23.972], [7.661, 8.553, 21.965], [2.461, -0.197, 23.92], [6.579, -0.392, 17.913], [4.939, 1.554, 22.161], [9.078, -0.2, 22.45], [5.268, -0.196, 23.972], [2.411, 8.555, 21.963], [10.075, -0.034, 15.085], [9.098, 3.353, 20.322], [8.297, 0.74, 17.97], [1.912, 1.314, 19.889], [10.01, 9.527, 18.39], [6.412, 8.553, 23.55], [8.721, 6.703, 20.363], [5.082, 1.707, 19.683], [3.826, 6.804, 22.446], [3.704, 0.13, 20.235], [3.311, 8.596, 19.419], [0.313, 0.012, 16.921], [0.796, 1.717, 14.812], [4.939, 5.053, 22.16], [2.41, 1.555, 21.963], [0.019, -0.2, 23.976], [2.41, 5.057, 21.963], [3.449, 2.811, 20.09], [7.709, 3.305, 23.924], [7.697, 4.877, 19.8], [1.164, 5.051, 23.55], [5.268, 3.305, 23.974], [-0.311, 8.552, 22.162], [3.345, 8.312, 11.665], [6.413, 5.053, 23.551], [1.164, 1.551, 23.55], [6.256, 2.848, 14.627], [6.413, 1.553, 23.551], [0.018, 3.302, 23.978], [2.459, 3.304, 23.919], [3.493, 6.92, 20.365], [-0.174, 7.62, 17.86], [7.66, 1.555, 21.966], [7.004, 7.949, 20.083], [3.362, 9.079, 14.468], [2.46, 6.804, 23.922], [9.076, 6.801, 22.451], [3.827, 3.305, 22.446], [2.89, 3.3, 16.428], [8.677, 9.156, 11.547], [6.586, 3.06, 19.613], [0.709, 3.196, 16.528], [-0.312, 5.052, 22.164], [2.909, 7.692, 17.801], [7.973, 8.689, 18.559], [1.031, 2.422, 18.501], [-0.312, 1.552, 22.166], [9.201, 6.365, 16.715], [0.371, 5.068, 17.046], [5.097, 1.02, 17.848], [0.02, 6.801, 23.975], [1.165, 8.55, 23.55], [9.076, 3.301, 22.451], [9.382, -0.023, 20.294], [7.709, 6.804, 23.925], [7.71, -0.198, 23.923], [6.199, 6.197, 19.82], [8.22, 1.548, 19.789], [3.828, -0.195, 22.448], [8.184, 2.77, 14.31], [4.939, 8.554, 22.16], [1.413, 9.908, 19.344], [7.66, 5.056, 21.966], [8.105, 5.239, 17.926], [5.368, 8.686, 18.928], [4.516, 0.866, 15.152], [8.969, 8.878, 15.869], [1.217, 5.532, 19.562], [2.37, 9.504, 12.929], [-0.051, 7.194, 12.055], [9.302, 3.239, 15.821], [7.291, 6.988, 15.939], [7.521, 4.582, 13.283], [8.449, 0.855, 14.446], [5.188, 6.133, 17.307], [1.767, 7.234, 15.472], [6.356, 9.45, 16.033], [6.574, 0.32, 19.963], [5.536, 4.038, 13.008], [9.598, 6.22, 14.712], [1.61, 2.512, 13.221], [9.196, 5.787, 12.844], [0.559, 1.6, 11.662], [0.596, 9.334, 13.891]]}, "run_times": ["melt and quench of 2 cells with the learned potential PET-MAD, 64 runs (164 atoms): 1,951 to 5,797 s each on 4 vCPUs (AMD EPYC, Intel Xeon).", "r²SCAN relaxation, 128 runs (164 atoms): 260 to 1,866 s each on 16 vCPUs (AMD EPYC, Intel Xeon).", "HSE06 single point, 4 runs (164 atoms): 632 to 1,075 s each on 16 vCPUs (AMD EPYC, Intel Xeon)."]}